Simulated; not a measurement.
{"formula": "Sr3ZnO4", "space_group": "Cmmm", "property": "Seebeck coefficient against doping and temperature", "of": {"carriers": "electrons"}, "method": {"name": "Boltzmann equation at a constant relaxation time, on HSE06's bands with spin–orbit coupling, as our own script fitted them to its levels and r²SCAN's", "program": "The DFT code and BoltzTraP2 26.3.1", "known_error": "In our only tests with gaps over 1 eV in r²SCAN, on three oxides and TiCoSb, whose gaps reach 2.2 eV, it fell short of all 14 measured coefficients, typically by a third."}, "notes": ["BoltzTraP2 interpolated the bands from 251 k-points that symmetry leaves distinct, and misses further points near the edges by about 3 meV.", "Each mass is that of one parabolic band with as many electrons and the same conductivity or Seebeck coefficient.", "The values without an axis are for grains of all orientations side by side.", "While one sign of carrier conducts, the coefficient depends on how the relaxation time changes with energy, and not on its length. The second set of values has scattering in proportion to the density of states, which in doped crystals missed measurements by more, nearly always falling short, and sometimes had the wrong sign.", "The highest power factor is sought among the dopings of 10¹⁷ to 10²¹ per cm³ that give the coefficient the carriers' own sign, and leave the Fermi level within 0.5 eV of the gap.", "Doping only moves the Fermi level in the static crystal's bands, which is crude at 10²¹ per cm³. Phonon drag and polarons are left out, and whether the crystal can be so doped or so heated isn't calculated.", "The remaining notes are on the crystal's structure and ground state.", "The gap in r²SCAN is typically 20 to 30% too narrow, by our tests."], "caution": "Some of these results are doubtful; see the notes after them.", "values": {"net_doping_per_cm3": [1e+18, 1e+19, 1e+20, 1e+21], "seebeck_coefficient_microvolt_per_K": {"300 K": [-353, -168, -48, null], "600 K": [-444, -251, -92, null], "900 K": [-498, -303, -129, null]}, "seebeck_coefficient_with_scattering_by_density_of_states_microvolt_per_K": {"300 K": [-303, -127, -27, null], "600 K": [-393, -202, -56, null], "900 K": [-444, -250, -84, null]}, "seebeck_coefficient_by_axis_microvolt_per_K": {"a": {"300 K": [-353, -168, -48, null], "600 K": [-444, -251, -92, null], "900 K": [-498, -303, -129, null]}, "b": {"300 K": [-352, -167, -47, null], "600 K": [-442, -248, -89, null], "900 K": [-495, -299, -125, null]}, "c": {"300 K": [-354, -169, -49, null], "600 K": [-445, -252, -94, null], "900 K": [-501, -305, -132, null]}}, "conductivity_over_relaxation_time_1e18_per_ohm_m_s": {"300 K": [0.083, 0.81, 7.4, null], "600 K": [0.079, 0.78, 7.3, null], "900 K": [0.076, 0.75, 7.1, null]}, "conductivity_over_relaxation_time_by_axis_1e18_per_ohm_m_s": {"a": {"300 K": [0.079, 0.78, 7.1, null], "600 K": [0.076, 0.75, 7.0, null], "900 K": [0.073, 0.72, 6.8, null]}, "b": {"300 K": [0.073, 0.71, 6.3, null], "600 K": [0.069, 0.68, 6.2, null], "900 K": [0.065, 0.65, 5.9, null]}, "c": {"300 K": [0.096, 0.95, 8.8, null], "600 K": [0.093, 0.92, 8.7, null], "900 K": [0.09, 0.89, 8.5, null]}}, "fermi_level_above_the_conduction_band_bottom_eV": {"300 K": [-0.04, 0.04, 0.22, null], "600 K": [-0.14, -0.01, 0.21, null], "900 K": [-0.25, -0.07, 0.19, null]}, "conductivity_mass_in_electron_masses": {"300 K": [0.34, 0.35, 0.38, null], "600 K": [0.36, 0.36, 0.39, null], "900 K": [0.37, 0.37, 0.4, null]}, "seebeck_mass_in_electron_masses": {"300 K": [0.33, 0.34, 0.35, null], "600 K": [0.34, 0.34, 0.35, null], "900 K": [0.35, 0.35, 0.36, null]}, "highest_power_factor_over_relaxation_time_1e10_W_per_m_K2_s": {"300 K": 2.4, "600 K": 6.6, "900 K": 12}, "doping_at_that_power_factor_per_cm3": {"300 K": 2e+19, "600 K": 5e+19, "900 K": 9e+19}, "seebeck_coefficient_at_that_power_factor_microvolt_per_K": {"300 K": -129, "600 K": -134, "900 K": -136}, "gap_of_these_bands_eV": 3.49}, "structure": {"cell": {"a": 6.946, "b": 10.49, "c": 3.414}, "sites": [["Sr", "2a", 0, 0, 0], ["Sr", "4f", 0.25, 0.25, 0.5], ["Zn", "2b", 0.5, 0, 0], ["O", "4h", 0.2903, 0, 0.5], ["O", "4i", 0, 0.2312, 0]], "relaxed_in": "r²SCAN", "starting_structure": "a guess, made by putting other elements into a known structure and scaling its cell"}, "ground_state": {"method": "r²SCAN", "program": "dft", "energy_above_hull_meV_per_atom": 192, "magnetic_order": "none"}, "notes_on_the_results": {"notes": ["The bands are r²SCAN's, corrected by a fit to HSE06's own levels at 56 k-points. Near the edges the fit misses a point that is left out of it by about 7 meV, on average.", "The bands have a gap of 3.49 eV, against a gap of 2.52 eV in r²SCAN with spin–orbit coupling.", "Within 0.3 eV of their bottom, the conduction bands have minima at Γ (one valley).", "A null Seebeck coefficient at one doping is where the Fermi level would lie over 0.5 eV beyond the gap, which wasn't calculated."]}, "run_times": {"this_property": ["r²SCAN+SOC single point with band energies, 3 runs (8 atoms, 80 k-points): from 8 s (bands at 42 k-points) to 24 s (bands at 182 k-points) on 16 vCPUs (AMD EPYC), summing to 43 s.", "r²SCAN+SOC single point with band energies, 3 runs (8 atoms, 80 k-points): from 13 s (bands at 12 k-points) to 25 s (bands at 18 k-points) on 4 vCPUs (AMD EPYC), summing to 57 s.", "Gaussian-process model of a hybrid's correction to the bands, 3 runs: 2 s each on 4 vCPUs (AMD EPYC), summing to 6 s.", "HSE06+SOC single point with band energies, 2 runs (8 atoms, 54 k-points, light settings): 48 s (bands at 22 k-points) and 55 s (bands at 18 k-points) on 16 vCPUs (AMD EPYC).", "BoltzTraP2, band interpolation and Boltzmann transport (8 atoms, 9 bands, 251 irreducible k-points): 10 s on 4 vCPUs (AMD EPYC).", "BoltzTraP2, band interpolation and search for valleys (8 atoms, 9 bands, 251 irreducible k-points): 5 s on 4 vCPUs (AMD EPYC).", "Together these used 44 vCPU-minutes."]}}